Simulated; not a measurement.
{"formula": "MgCdZn2Se4", "space_group": "I-42m", "property": "band gap under pressure", "method": {"name": "r²SCAN+rVV10, from cells of slightly less and more volume with the shape and atoms relaxed, at 0 K", "program": "dft", "known_error": "In our tests of r²SCAN on nine mostly stiff crystals without moments, the gap's dE/d ln V was on average 1.0 eV from the measured one and its dE/dP 7 meV per GPa, though a soft crystal's error per GPa can be many times that."}, "notes": ["The remaining notes are on the crystal's structure and ground state.", "The gap in r²SCAN+rVV10 is typically 20 to 30% too narrow, by our tests."], "structure": {"cell": {"a": 5.795, "c": 11.774}, "sites": [["Mg", "2a", 0, 0, 0], ["Cd", "2b", 0, 0, 0.5], ["Zn", "4d", 0, 0.5, 0.25], ["Se", "8i", 0.2438, 0.2438, 0.1343]], "relaxed_in": "r²SCAN+rVV10", "starting_structure": "a calculated one from the Alexandria database"}, "values": {"gap_slope_with_pressure_meV_per_GPa": 61.6, "gap_slope_with_log_volume_eV": -3.65, "least_direct_gap_slope_with_log_volume_eV": -3.65, "hydrostatic_bulk_modulus_GPa": 59.3}, "ground_state": {"method": "r²SCAN+rVV10", "program": "dft", "energy_above_hull_meV_per_atom": 22, "band_gap_eV": 1.91, "magnetic_order": "none"}, "notes_on_the_results": {"notes": ["With 2% less and more volume (steps of 0.02 in ln V), and the shape and atoms relaxed, the pressure changes by +1.24 and −1.13 GPa, which is a bulk modulus of 59.3 GPa. Each 1% of volume changes a by 0.36% and c by 0.28%.", "The r²SCAN+rVV10 gap changes by +73 meV when squeezed and by −73 meV when stretched, so dE/d ln V is −3.65 eV and dE/dP is 61.6 meV per GPa.", "The gap stays direct, so the least direct gap has nearly the same slope."]}, "run_times": {"this_property": ["r²SCAN+rVV10 relaxation in a fixed cell, 5 runs (8 atoms, 200 k-points): from 7 s to 8 s (both of those: 2 steps) on 16 vCPUs (AMD EPYC), summing to 38 s.", "r²SCAN+rVV10 single point with band energies, 3 runs (8 atoms, 75 k-points, bands at 37 k-points): 8 to 9 s each on 4 vCPUs (AMD EPYC), summing to 26 s.", "Together these used 12 vCPU-minutes."]}}